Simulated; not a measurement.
{"property": "formation energy and charge levels of a defect in a 2D semiconductor or insulator", "host": "monolayer MoSe₂ (2H)", "formula": "MoSe2", "defect": "Ru on a site of Se", "symbol": "Ru_Se", "series": ["Atoms on a site of Se, in monolayer MoSe₂, with what is put in changing", "Monolayers with Ru on the site of an anion, with the host changing"], "method": "Plane-wave PAW DFT in our DFT code, on a free-standing monolayer that repeats only in its plane, with no symmetry and no vibrations. r²SCAN+rVV10 made 77 rough relaxations in a cell of 48 sites at one k-point, from different sites, remade bonds, random moves and net spins, and from the lowest neutral shapes among 120 relaxations in the learned potential PET-MAD and in another. r²SCAN+rVV10 relaxed the lowest few at each charge in the main cell of 108 sites at Γ, and HSE06, which has no dispersion here, relaxed the lowest few of those, and each charge's shape at the next. r²SCAN+rVV10 also tried HSE06's lowest. rev-vdW-DF2 relaxed only r²SCAN+rVV10's lowest, or failing that HSE06's. Each of these three functionals has its own lattice, which is held. Forces were brought under 0.025 eV/Å. The charges from −2 to +2 were tried. The screened hybrid is a single point on HSE06's structure. It is r²SCAN with a share of exact exchange that follows the sheet's calculated screening, from 6% at short range to 100% at long range. Spin–orbit coupling is only in the values that name it, which are single points with any moment along the normal. Each listed charge's lowest state in the main cell was tested by our DFT code's search for lower electronic states. A charged cell is corrected to a lone defect by our own form of the dielectric-slab correction (after Komsa and others, Phys. Rev. X 4, 031044), with r²SCAN+rVV10's static polarisabilities and the far atoms' potentials.", "lab_check_and_known_error": "This kind missed its lab check for levels, sites and ionisation energies, and passed it for the type of doping. The levels were measured by tunnelling in Mo and W dichalcogenides on substrates, while these sheets are free, and are themselves uncertain by 0.1 to 0.35 eV. With spin–orbit shifts added, HSE06's one-electron levels missed 21 measured depths by 0.30 eV on average (14% of the gap, against a mark of 10%), mostly by being shallower, and ordered 87% of clearly different pairs rightly. Its charge transition levels missed 12 by 0.29 eV (15%), the screened hybrid's by 0.27 (14%), and both ordered only 55% rightly. HSE06 had the measured type of doping in 24 of 26 cases, and the site, shape or spin in 10 of 14, some of them measured on thicker crystals, and two hosts' ionisation energies missed by 3% on average. Before doubtful measurements were set aside those were 25 of 29, 10 of 15 and, for three hosts, 6%. No formation energy was checked against a measurement. In r²SCAN+rVV10, and mostly in Mo and W dichalcogenides, a cell about twice as large moved formation energies and levels by 0.02 eV on average (under 1% of the mean energy or gap), though a shallow carrier's can move by 0.2. In that functional VASP repeated 49 formation energies to 0.02 eV on average (0.7% of their mean size), and 99 levels to under 0.01 eV (0.3% of the gap). In 59 cases from across this kind, a search with three times the starts found an HSE06 state that was over 0.1 eV lower (4% of a typical gap) at 10 of 195 charges, by up to 0.85 eV, though at none in a Mo or W dichalcogenide.", "definitions": "A defect counts as named while its guests stay near their sites and no other atom leaves its own by most of a bond. Other defects of the same atoms, such as swaps, weren't searched in full. Charge transition levels are thermodynamic, between the lowest shapes and spins found at each charge, and include the weakly screened energy of charging a sheet in vacuum. Of the band gaps, only the screened hybrid's and G₀W₀'s have that energy too, so a level just beyond another method's edge (a negative depth) can be inside a free sheet's gap. The screened hybrid's depths can be a few tenths of an eV too large, as its gap is mostly wider than G₀W₀'s and lacks spin–orbit coupling. A substrate or a dielectric would narrow the gap, and make donors and acceptors shallower. A carrier spreads over the cell if its mean weight on the outer half of the atoms is over 60% of that on all. A charge that is only such a carrier isn't counted, and a method that doesn't hold a charge has no value for its levels. A defect that is positive at mid-gap acts as a donor, and one that is negative as an acceptor, while a neutral one may still be a deep trap. There two charges are given where a level lies within 0.1 eV, and a neutral defect's spread carrier counts as given up. The screening length is 2π times the in-plane polarisability. One-electron levels are Kohn–Sham eigenvalues above that method's valence band, aligned by the far atoms with no charge correction. They're among the ten bands on either side of the last filled one, less those that spread over the cell. Without spin or spin–orbit coupling each holds two electrons. HSE06's solid reservoirs have r²SCAN+rVV10's cells, which are scaled to its own minimum unless they hold layers, chains or molecules. In a limit that is rich in one of the host's elements, the monolayer sets the other's, and no further compound is considered. A method in which the monolayer is unstable against its elements has no such limits. Heights count from the bent sheet, and nearest atoms are in Å from the defect's middle, with z along the normal. Moments are Hirshfeld's. A small v is a vacancy.", "notes": ["HSE06 suits metals poorly, so its formation energies that rest on metallic Ru are less sure, though the levels don't rest on that. In HSE06, r²SCAN+rVV10 and rev-vdW-DF2 that metal has a cohesion of about 5.3, 6.7 and 7.2 eV an atom.", "At the charge +2, HSE06 didn't hold a further hole at the defect.", "In HSE06 the level to the charge -2 lies well inside the conduction band, and isn't listed.", "In HSE06 the charge -1 is stable over less than 0.15 eV, which is within the method's error."], "host_values": {"lattice_constants_Å": {"HSE06": [3.281], "r²SCAN+rVV10": [3.304], "rev-vdW-DF2": [3.304]}, "bonds_in_HSE06_Å": {"Mo–Se": [2.51]}, "band_gap_eV": {"HSE06": 1.98, "screened hybrid": 2.44, "r²SCAN+rVV10": 1.57, "rev-vdW-DF2": 1.49, "r²SCAN+rVV10 with spin–orbit coupling": 1.46, "G₀W₀ from r²SCAN, on HSE06's structure": 2.18}, "valence_band_from_the_vacuum_eV": {"HSE06": -5.72, "screened hybrid": -5.99, "r²SCAN+rVV10": -5.58, "rev-vdW-DF2": -5.53, "r²SCAN+rVV10 with spin–orbit coupling": -5.48}, "static_screening_length_in_r²SCAN+rVV10_Å": 49.5, "carriers_trapped_by_the_perfect_sheet": {"about": "In the same cells and methods, the sheet with no defect was searched for a pair of holes or of electrons that traps itself, from joined atoms and broken bonds, and in HSE06 for a single carrier, from a few distortions. A positive depth means that they are lower trapped than in the band, and a negative one that the state is metastable. No barrier to trapping was calculated, and none of this was checked against a measurement.", "states": [{"carriers": "an electron", "structure_in_HSE06": "No bond is made or broken. The largest moment is 0.53 μB, on Mo.", "transition": "(0/-1)", "below_the_conduction_band_eV": {"HSE06": -0.29, "screened hybrid": -0.07}}]}, "formation_energy_eV_per_formula_unit": {"HSE06": -2.31, "r²SCAN+rVV10": -2.05, "rev-vdW-DF2": -1.85}}, "formation_energy_when_neutral_eV": {"from hcp Ru and solid Se (P3_121)": {"HSE06": 4.1, "r²SCAN+rVV10": 4.61, "rev-vdW-DF2": 4.73}, "on the two limits": "They are lower bounds, since a guest's own compounds with the host's elements may form first, which can raise them by several eV.", "Mo-rich, with Ru from hcp Ru": {"HSE06": 2.94, "r²SCAN+rVV10": 3.58, "rev-vdW-DF2": 3.81}, "Se-rich, with Ru from hcp Ru": {"HSE06": 4.1, "r²SCAN+rVV10": 4.61, "rev-vdW-DF2": 4.73}}, "charge_with_the_Fermi_level_at_mid_gap": {"HSE06": "0", "screened hybrid": "0", "r²SCAN+rVV10": "0", "rev-vdW-DF2": "0"}, "charges_stable_within_the_gap": {"HSE06": [1, 0, -1], "screened hybrid": [1, 0, -1]}, "charge_transition_levels": [{"transition": "(+1/0)", "from_the_vacuum_eV": {"HSE06": -5.33, "screened hybrid": -5.33, "r²SCAN+rVV10": -5.33, "rev-vdW-DF2": -5.37, "r²SCAN+rVV10 with spin–orbit coupling": -5.33}, "above_the_valence_band_eV": {"HSE06": 0.39, "screened hybrid": 0.65, "r²SCAN+rVV10": 0.25, "rev-vdW-DF2": 0.16, "r²SCAN+rVV10 with spin–orbit coupling": 0.15}, "below_the_conduction_band_eV": {"HSE06": 1.59, "screened hybrid": 1.79, "r²SCAN+rVV10": 1.33, "rev-vdW-DF2": 1.33, "r²SCAN+rVV10 with spin–orbit coupling": 1.32}}, {"transition": "(0/-1)", "from_the_vacuum_eV": {"HSE06": -3.89, "screened hybrid": -3.96, "r²SCAN+rVV10": -4.16, "rev-vdW-DF2": -4.47, "r²SCAN+rVV10 with spin–orbit coupling": -4.16}, "above_the_valence_band_eV": {"HSE06": 1.83, "screened hybrid": 2.02, "r²SCAN+rVV10": 1.42, "rev-vdW-DF2": 1.06, "r²SCAN+rVV10 with spin–orbit coupling": 1.32}, "below_the_conduction_band_eV": {"HSE06": 0.14, "screened hybrid": 0.41, "r²SCAN+rVV10": 0.15, "rev-vdW-DF2": 0.43, "r²SCAN+rVV10 with spin–orbit coupling": 0.15}}], "agreement_of_the_methods": "HSE06, r²SCAN+rVV10 and rev-vdW-DF2 agree on the sign of the formation energy from the elements, and span 0.63 eV, or 13% of the largest. HSE06, screened hybrid, r²SCAN+rVV10 and rev-vdW-DF2 agree on its charge at mid-gap. From the vacuum, the 4 functionals' (+1/0) levels span 0.04 eV, or 2% of HSE06's gap. From the vacuum, the 4 functionals' (0/-1) levels span 0.58 eV, or 29% of HSE06's gap.", "states": [{"charge": 1, "method": "HSE06", "net_spin_μB": 3, "structure": "One Ru lies 0.17 Å outwards from a site of Se, with 3 Mo at 2.63 Å and 2 Se at 3.19 Å.", "largest_moments_μB": ["Ru 2.56", "Mo 0.07", "Mo 0.07", "Mo 0.06"], "Bader_charges_e": ["Ru +0.17"], "one_electron_levels_in_the_gap_eV": {"HSE06": ["1.54 (×2): up, empty, 62% on Mo, 25% on Se, 13% on Ru", "1.25 (×2): down, empty, 60% on Ru, 23% on Mo, 17% on Se", "1.54: down, empty, 62% on Ru, 22% on Mo, 16% on Se", "1.72 (×2): down, empty, 60% on Mo, 20% on Ru, 20% on Se"], "r²SCAN+rVV10 with spin–orbit coupling": ["0.48: empty", "0.61: empty", "0.82: empty", "1.10 (×2): empty", "1.27 (×2): empty"]}, "charge_correction_eV": 0.76, "nearest_atoms": ["Ru 0.00 0.00 1.75", "Mo -1.61 0.92 -0.12", "Mo -0.01 -1.84 -0.13", "Mo 1.59 0.93 -0.13", "Se 3.18 -0.01 1.59", "Se 1.59 -2.76 1.59", "Se -1.60 2.78 1.59", "Se 1.58 2.78 1.59", "Se -3.21 -0.01 1.59", "Se -1.62 -2.76 1.59", "Se -0.01 0.00 -1.81"]}, {"charge": 0, "method": "HSE06", "net_spin_μB": 2, "structure": "One Ru lies 0.19 Å outwards from a site of Se, with 3 Mo at 2.64 (×2) and 2.67 Å and 2 Se at 3.15 Å.", "largest_moments_μB": ["Ru 2.01", "Mo -0.09", "Mo -0.06", "Mo -0.06", "Mo 0.05", "Mo 0.05"], "Bader_charges_e": ["Ru +0.03"], "one_electron_levels_in_the_gap_eV": {"HSE06": ["1.87 (×2): up, empty, 65% on Mo, 23% on Se, 11% on Ru", "0.19: down, filled, 57% on Ru, 28% on Mo, 15% on Se"], "r²SCAN+rVV10 with spin–orbit coupling": ["0.45: filled", "1.32: empty", "1.35: empty", "1.39 (×2): empty"]}, "nearest_atoms": ["Ru 0.00 0.00 1.77", "Mo -1.63 0.94 -0.12", "Mo -0.03 -1.83 -0.13", "Mo 1.57 0.94 -0.13", "Se 1.57 -2.73 1.58", "Se 3.15 0.01 1.58", "Se -1.61 2.78 1.59", "Se -3.21 0.01 1.59", "Se 1.56 2.79 1.58", "Se -1.63 -2.75 1.58", "Se -0.03 0.02 -1.80"], "next_states_found": [{"higher_by_eV": {"HSE06": 0.49}, "net_spin_μB": 0, "structure": "One Ru lies 0.38 Å inwards and 0.82 Å sideways from a site of Se, with 4 Mo at 2.31 (×2), 2.88 and 3.16 Å and 3 Se at 2.62 (×2) and 3.06 Å."}]}, {"charge": -1, "method": "HSE06", "net_spin_μB": 1, "structure": "One Ru lies 0.38 Å inwards and 0.80 Å sideways from a site of Se, with 4 Mo at 2.32 (×2), 2.87 and 3.21 Å and 3 Se at 2.63 (×2) and 3.04 Å.", "largest_moments_μB": ["Ru 0.85", "Mo 0.42", "Mo -0.21", "Mo -0.21", "Mo 0.06", "Mo 0.06"], "Bader_charges_e": ["Ru -0.20"], "one_electron_levels_in_the_gap_eV": {"HSE06": ["0.11 (×2): up, filled, 50% on Mo, 29% on Se, 22% on Ru", "0.71: up, filled, 54% on Mo, 25% on Ru, 21% on Se", "0.19: down, filled, 55% on Mo, 30% on Se, 16% on Ru", "0.33: down, filled, 42% on Ru, 30% on Mo, 28% on Se"], "r²SCAN+rVV10 with spin–orbit coupling": ["0.07: filled", "0.12: filled", "0.24: filled", "0.39: filled", "0.71: filled", "1.38: empty"]}, "charge_correction_eV": 0.72, "nearest_atoms": ["Ru 0.00 0.00 1.22", "Mo 1.02 1.56 -0.15", "Mo -0.84 -1.67 -0.15", "Mo -2.23 1.29 -0.05", "Se 2.54 0.46 1.70", "Se 0.87 -2.44 1.69", "Se -0.63 0.36 -1.72", "Se -3.84 0.34 1.61", "Se -2.22 3.15 1.61", "Mo 2.59 -1.50 0.06", "Se -2.39 -2.50 1.59", "Se 0.97 3.32 1.59"], "next_states_found": [{"higher_by_eV": {"HSE06": 0.03}, "net_spin_μB": 1, "structure": "One Ru lies 0.06 Å outwards from a site of Se, with 3 Mo at 2.53 and 2.62 (×2) Å and 2 Se at 3.17 Å."}, {"higher_by_eV": {"HSE06": 0.12}, "net_spin_μB": 3, "structure": "One Ru lies 0.19 Å outwards from a site of Se, with 3 Mo at 2.60 and 2.70 (×2) Å and 2 Se at 3.17 Å."}]}], "lowest_neutral_shapes_of_the_search": [{"method": "r²SCAN+rVV10, roughly, in the small cell", "above_the_lowest_eV": 0.0, "net_spin_μB": 2, "structure": "One Ru lies 0.14 Å outwards from a site of Se, with 3 Mo at 2.61 (×2) and 2.64 Å and 2 Se at 3.18 Å."}, {"method": "r²SCAN+rVV10, roughly, in the small cell", "above_the_lowest_eV": 0.26, "net_spin_μB": 0, "structure": "One Ru lies 0.39 Å inwards and 0.83 Å sideways from a site of Se, with 4 Mo at 2.31 (×2), 2.90 and 3.19 Å and 3 Se at 2.65 (×2) and 3.08 Å."}], "run_times": ["r²SCAN+rVV10 single point in our DFT code (48 atoms): 16 s on 4 vCPUs (AMD EPYC).", "r²SCAN+rVV10 rough relaxations of the search, up to eight in turn, in our DFT code, 19 runs (48 atoms): 92 to 1,877 s each on 4 vCPUs (AMD EPYC 9755).", "relaxations with a learned potential, and not DFT (48 atoms): 5 s on one shared H100.", "relaxations with the learned potential PET-MAD, and not DFT (48 atoms): 57 s on 16 vCPUs (Intel Xeon).", "r²SCAN+rVV10 single point in our DFT code, 6 runs (108 atoms): 37 to 403 s each on 16 vCPUs (AMD EPYC, AMD EPYC 9755, Intel Xeon 6975P-C).", "r²SCAN+rVV10 relaxation in our DFT code, 14 runs (108 atoms): 128 to 465 s each on 16 vCPUs (AMD EPYC 9755, Intel Xeon 6975P-C).", "HSE06 single point in our DFT code (108 atoms): 18 s on one H200.", "HSE06 relaxation in our DFT code, 9 runs (108 atoms): 17 to 36 s each on one H100.", "HSE06 search for a lower electronic state in our DFT code, 5 runs (108 atoms): 41 to 149 s each on one H100.", "r²SCAN+rVV10 search for a lower electronic state in our DFT code, 5 runs (108 atoms): 384 to 1,012 s each on 16 vCPUs (AMD EPYC 9755, Intel Xeon 6975P-C).", "screened hybrid single point in our DFT code (108 atoms): 23 s on one H200.", "screened hybrid single point with a search for a lower electronic state in our DFT code, 4 runs (108 atoms): 47 to 154 s each on one H100.", "rev-vdW-DF2 single point in our DFT code (108 atoms): 30 s on 16 vCPUs (AMD EPYC).", "rev-vdW-DF2 relaxation with a search for a lower electronic state in our DFT code, 4 runs (108 atoms): 111 to 924 s each on 16 vCPUs (AMD EPYC 9755, Intel Xeon 6975P-C, Intel Xeon Platinum 8375C).", "r²SCAN+rVV10 spin–orbit single point in our DFT code (108 atoms): 14 s on one H200.", "r²SCAN+rVV10 spin–orbit single point with a search for a lower electronic state in our DFT code, 4 runs (108 atoms): 22 to 93 s each on one H100."]}